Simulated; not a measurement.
{"formula": "Li3NbO4", "space_group": "I4/mmm", "property": "lattice thermal conductivity", "of": {"temperature_K": 300}, "method": {"name": "harmonic phonons by finite displacements in r²SCAN", "program": "Our DFT code for the forces and phonopy 4.13 for the interpolation, with our own scripts for the force constants and sums", "known_error": "In our tests of r²SCAN, 11 of 136 crystals with a measured structure had an imaginary mode, and in 7 crystals whose lowest mode was at 20i to 73i cm⁻¹, VASP's lay within 9 cm⁻¹ of it."}, "notes": ["Wavevectors q are in the reciprocal axes of the conventional cell.", "The remaining notes are on the crystal's structure and ground state.", "The gap in r²SCAN is typically 20 to 30% too narrow, by our tests."], "caution": "Some of these results are doubtful; see the notes after them.", "structure": {"cell": {"a": 4.106, "c": 8.456}, "sites": [["Li", "2a", 0, 0, 0], ["Li", "4d", 0, 0.5, 0.25], ["Nb", "2b", 0, 0, 0.5], ["O", "4c", 0, 0.5, 0], ["O", "4e", 0, 0, 0.2741]], "relaxed_in": "r²SCAN", "starting_structure": "a calculated one from the Materials Project"}, "values": {"conductivity_W_per_m_K": null}, "ground_state": {"method": "r²SCAN", "program": "our DFT code", "energy_above_hull_meV_per_atom": 62, "magnetic_order": "none"}, "notes_on_the_results": {"notes": ["No conductivity was calculated, since the Boltzmann equation needs every phonon to be real.", "There are imaginary modes at 10 of the 10 wavevectors that were calculated. The lowest calculated mode is 152i cm⁻¹ at the zone-boundary point q = (0, 0, 1). It has 92% of its kinetic energy on Li, and moves the atoms mostly along c. Li moves furthest. So the crystal would distort at 0 K, unless zero-point motion prevents it. Heat can make such a structure stable, which harmonic phonons can't show.", "The remaining notes are on the crystal's structure and ground state.", "The crystal lies 62 meV per atom above another structure of this formula, a measured one (COD 2009724) in space group I-43m."]}, "run_times": {"this_property": ["Our DFT code, r²SCAN single point, 11 runs (8 atoms, 512 k-points): 7 to 18 s each on 4 vCPUs (AMD EPYC), summing to 3.1 min.", "Our DFT code, r²SCAN single point, 40 runs: from 8 s (16 atoms, 256 k-points) to 25 s (32 atoms, 128 k-points) on 16 vCPUs (AMD EPYC), summing to 11 min.", "Our DFT code, r²SCAN DFPT permittivity and Born charges with their ground state (8 atoms, 200 k-points, further k-points of its own for the field's response): 21 s on 4 vCPUs (AMD EPYC).", "phonopy, phonon spectrum and thermal properties from given force constants (8 atoms): 3 s on 4 vCPUs (AMD EPYC).", "phonopy, phonon density of states from given force constants (8 atoms): 2 s on 4 vCPUs (AMD EPYC).", "Together these used 3.2 vCPU-hours."]}}